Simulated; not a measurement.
{"formula": "Ba4SnBi", "space_group": "I4_1/amd", "property": "Mössbauer parameters", "of": {"nucleus": "119Sn"}, "method": {"name": "r²SCAN", "program": "dft", "known_error": "In our tests its isomer shifts missed 27 measured ones by 0.12 mm/s on average, and its splittings were typically a quarter off, and too large for tin(II)."}, "notes": ["The parameters are for atoms at rest. Velocities are for the γ ray of 23.87 keV. The splitting has the sign of eQVzz, for the excited level's tabulated quadrupole moment Q of −132 mb (Stone, IAEA, INDC(NDS)-0833, 2021).", "The hyperfine field rests on the calculated magnetic order, leaves out its orbital and dipolar parts, and isn't given as a value. At Sb in Pd₂MnSb it was 15% too large (Phys. Rev. C 13, OSTI 7362589).", "The isomer shift is against CaSnO₃ or SnO₂, from the density at the nucleus by a straight line that is fitted to the measured shifts of 27 sites. How well it ranks similar crystals hasn't been tested.", "Spin–orbit coupling is left out, which can move the gradients at and beside Sn and Bi. In our tests it moved some heavy elements' by next to nothing, and Bi's in Bi₂Se₃ by over half.", "The gradients are those of the magnetic state, whose order, uneven filling of the orbitals or slight distortion can give a site a gradient or an asymmetry that the structure's symmetry forbids."], "caution": "Some of these results are doubtful; see the notes after them.", "structure": {"origin_choice": 2, "cell": {"a": 8.401, "c": 16.807}, "sites": [["Ba", "16f", 0.2441, 0, 0], ["Sn", "4a", 0, 0.75, 0.125], ["Bi", "4b", 0, 0.25, 0.375]], "relaxed_in": "r²SCAN", "starting_structure": "a calculated one from the Alexandria database"}, "values": {"sites": {"Sn": {"isomer_shift_mm_per_s": 1.88, "quadrupole_splitting_mm_per_s": -0.02, "contact_hyperfine_field_T": null}}}, "ground_state": {"method": "r²SCAN", "program": "dft", "energy_above_hull_meV_per_atom": 31, "magnetic_order": "ferromagnetic"}, "notes_on_the_results": {"notes": ["At Sn, a coarser mesh of k-points changes the quadrupole splitting by 0.01 mm/s.", "So its gradient, in 10²¹ V/m², isn't given as a value: Vzz = +0.29 along c and η = 0.", "At Sn the calculation gives a contact hyperfine field of +2.5 T, counted as positive along the crystal's net spin moment.", "By Löwdin's projections, Sn's valence shell holds 1.40 s and 3.36 p electrons, of which the p orbital along the axis of Vzz holds 1.12 electrons, and the two across it 1.12 each on average. These counts move charge from anions to cations, so they compare only between sites with like neighbours, and to about 0.03 electron. In our tests an imbalance of under 0.2 electron followed the gradient poorly. In a few test crystals an s electron was worth about +3.6 mm/s of shift, and a p electron −0.4.", "The remaining notes are on the crystal's structure and ground state.", "DFT often gives a metal weak moments that the real one lacks, so this one's may not be real."]}, "run_times": {"this_property": ["r²SCAN single point with electric field gradients, 2 runs (12 atoms, spin-polarised): 35 s (147 k-points) and 61 s (392 k-points) on 16 vCPUs (AMD EPYC).", "r²SCAN single point (12 atoms, 147 k-points, spin-polarised): 36 s on 16 vCPUs (AMD EPYC).", "Together these used 35 vCPU-minutes."]}}